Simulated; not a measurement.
{"material": "amorphous La₀.₉Zr₀.₁O₁.₅₅ on GaN", "family": "amorphous insulators on GaN and silicon carbide", "design": {"channel": "GaN", "host": "La", "guest": "Zr", "share": 0.1, "nitrogen": 0}, "what": "one periodic stack of amorphous La₀.₉Zr₀.₁O₁.₅₅ and GaN(0001), with two interfaces", "formula": "Ga120La34Zr4H18N120O68", "method": "Quenched from the melt with the learned potential PET-MAD, and partly relaxed in r²SCAN with the channel's inner planes held. The barriers use this stack's line-up, HSE06 edges for the channel, and dielectric-dependent PBE0 edges for the vibrating glass. The channel is two mirrored halves, whose backs are capped with hydrogen and face each other across a gap.", "check_against_measurements": {"summary": "Barriers for holes were compared with 18 photoemission values from three groups, mostly of simple oxides on GaN. A change of insulator within one group's values was 0.63 eV off, against 1.03 eV for predicting no change, but among the metal oxides alone it was hardly better than predicting no change. Barriers for electrons failed the same check (1.6 eV off, no better than no change), and oxynitrides, the interface's own dipole and the other properties are unchecked.", "properties": {"barrier for holes": {"bar": "missed, with an error in a change of 0.63 eV, where 0.5 was allowed and predicting no change gives 1.03", "least_change_taken_as_resolved": "0.65 eV"}}, "failed": {"barrier for electrons": "an error in a change of 1.63 eV, against a bar of 0.50 and 1.60 for predicting no change"}}, "known_limit": "Against 12 measured cases on GaN and SiC, ten of this method's conduction edges were within about 0.8 eV, as often high as low. MgO's was about 3 eV too low, and that of an oxide of Al and Ti 1.5 eV too high. So a change in the barrier for electrons between insulators was no better than predicting none.", "caveats": ["By our own rule, a cell is partly crystallised if its cations' strongest Bragg peak is over half a perfect crystal's. Glassy ones have 0.15 to 0.4 of it, and some lie between.", "The hybrid's gaps of these glasses can miss those of real films by about 2 eV either way. Silica's is 9.9 eV against a measured 8.9 (Afanas'ev and Stesmans, 2000), and MgO's barriers on GaN are 2.3 eV for holes and 0.1 for electrons, against a measured 1.2 and 2.8 (Supardan and colleagues, 2019)."], "against_photoemission": "This very pair wasn't compared. In the check's La₂O₃ on GaN, the barrier for holes is 0.97 eV below one group's measured value. This design may miss by another amount.", "quench_ps": 13.8, "partly_crystallised": false, "strongest_bragg_peak_of_the_cations": 0.318, "barriers_ev": {"electrons": 2.467, "holes": -0.508}, "r2scan_gap_at_one_k_point_ev": 1.133, "largest_force_left_ev_angstrom": 0.353, "structure_from_learned_potential": {"lattice_angstrom": [[9.567, 5.524, 0.0], [-9.567, 5.524, 0.0], [0.0, 0.0, 48.294]], "sites_fractional": [["Ga", 0.0011, 0.5083, 0.5842], ["Ga", 0.1733, 0.8419, 0.5836], ["Ga", 0.0046, 0.0024, 0.5737], ["Ga", 0.1555, 0.3274, 0.5801], ["Ga", 0.3335, 0.6665, 0.574], ["Ga", 0.337, 0.1725, 0.5809], ["Ga", 0.5025, 0.5048, 0.5822], ["Ga", 0.6752, 0.8381, 0.5834], ["Ga", 0.4995, 0.9952, 0.5843], ["Ga", 0.6726, 0.3327, 0.582], ["Ga", 0.8341, 0.6675, 0.5836], ["Ga", 0.8336, 0.1685, 0.5717], ["N", 0.1678, 0.6716, 0.5686], ["N", 0.3392, 0.0043, 0.5686], ["N", 0.1693, 0.1696, 0.5662], ["N", 0.3283, 0.4953, 0.5683], ["N", 0.5047, 0.8327, 0.5685], ["N", 0.5064, 0.3389, 0.5685], ["N", 0.6701, 0.6718, 0.5687], ["N", 0.8375, 0.0026, 0.5662], ["N", 0.6619, 0.1601, 0.5676], ["N", 0.8365, 0.5034, 0.5683], ["N", 0.0021, 0.8334, 0.5685], ["N", 0.9968, 0.341, 0.5667], ["Ga", 0.1646, 0.6671, 0.5271], ["Ga", 0.334, 0.0003, 0.528], ["Ga", 0.1689, 0.1681, 0.5258], ["Ga", 0.3338, 0.4983, 0.5266], ["Ga", 0.5026, 0.8356, 0.527], ["Ga", 0.5013, 0.3344, 0.5278], ["Ga", 0.6676, 0.6671, 0.5281], ["Ga", 0.8325, 0.9981, 0.5251], ["Ga", 0.6628, 0.1661, 0.5265], ["Ga", 0.8337, 0.5004, 0.528], ["Ga", 0.9999, 0.8305, 0.527], ["Ga", 0.0017, 0.3371, 0.526], ["N", 0.0, 0.5, 0.5139], ["N", 0.1667, 0.8333, 0.5139], ["N", 0.0, 0.0, 0.5139], ["N", 0.1667, 0.3333, 0.5139], ["N", 0.3333, 0.6667, 0.5139], ["N", 0.3333, 0.1667, 0.5139], ["N", 0.5, 0.5, 0.5139], ["N", 0.6667, 0.8333, 0.5139], ["N", 0.5, 0.0, 0.5139], ["N", 0.6667, 0.3333, 0.5139], ["N", 0.8333, 0.6667, 0.5139], ["N", 0.8333, 0.1667, 0.5139], ["Ga", 0.0, 0.5, 0.4734], ["Ga", 0.1667, 0.8333, 0.4734], ["Ga", 0.0, 0.0, 0.4734], ["Ga", 0.1667, 0.3333, 0.4734], ["Ga", 0.3333, 0.6667, 0.4734], ["Ga", 0.3333, 0.1667, 0.4734], ["Ga", 0.5, 0.5, 0.4734], ["Ga", 0.6667, 0.8333, 0.4734], ["Ga", 0.5, 0.0, 0.4734], ["Ga", 0.6667, 0.3333, 0.4734], ["Ga", 0.8333, 0.6667, 0.4734], ["Ga", 0.8333, 0.1667, 0.4734], ["N", 0.1667, 0.6667, 0.4602], ["N", 0.3333, 1.0, 0.4602], ["N", 0.1667, 0.1667, 0.4602], ["N", 0.3333, 0.5, 0.4602], ["N", 0.5, 0.8333, 0.4602], ["N", 0.5, 0.3333, 0.4602], ["N", 0.6667, 0.6667, 0.4602], ["N", 0.8333, 1.0, 0.4602], ["N", 0.6667, 0.1667, 0.4602], ["N", 0.8333, 0.5, 0.4602], ["N", 0.0, 0.8333, 0.4602], ["N", 1.0, 0.3333, 0.4602], ["Ga", 0.1667, 0.6667, 0.4196], ["Ga", 0.3333, 1.0, 0.4196], ["Ga", 0.1667, 0.1667, 0.4196], ["Ga", 0.3333, 0.5, 0.4196], ["Ga", 0.5, 0.8333, 0.4196], ["Ga", 0.5, 0.3333, 0.4196], ["Ga", 0.6667, 0.6667, 0.4196], ["Ga", 0.8333, 1.0, 0.4196], ["Ga", 0.6667, 0.1667, 0.4196], ["Ga", 0.8333, 0.5, 0.4196], ["Ga", 0.0, 0.8333, 0.4196], ["Ga", 1.0, 0.3333, 0.4196], ["N", 0.0, 0.5, 0.4064], ["N", 0.1667, 0.8333, 0.4064], ["N", 0.0, 0.0, 0.4064], ["N", 0.1667, 0.3333, 0.4064], ["N", 0.3333, 0.6667, 0.4064], ["N", 0.3333, 0.1667, 0.4064], ["N", 0.5, 0.5, 0.4064], ["N", 0.6667, 0.8333, 0.4064], ["N", 0.5, 0.0, 0.4064], ["N", 0.6667, 0.3333, 0.4064], ["N", 0.8333, 0.6667, 0.4064], ["N", 0.8333, 0.1667, 0.4064], ["Ga", 0.0, 0.5, 0.3659], ["Ga", 0.1667, 0.8333, 0.3659], ["Ga", 0.0, 0.0, 0.3659], ["Ga", 0.1667, 0.3333, 0.3659], ["Ga", 0.3333, 0.6667, 0.3659], ["Ga", 0.3333, 0.1667, 0.3659], ["Ga", 0.5, 0.5, 0.3659], ["Ga", 0.6667, 0.8333, 0.3659], ["Ga", 0.5, 0.0, 0.3659], ["Ga", 0.6667, 0.3333, 0.3659], ["Ga", 0.8333, 0.6667, 0.3659], ["Ga", 0.8333, 0.1667, 0.3659], ["N", 0.1667, 0.6667, 0.3526], ["N", 0.3333, 1.0, 0.3526], ["N", 0.1667, 0.1667, 0.3526], ["N", 0.3333, 0.5, 0.3526], ["N", 0.5, 0.8333, 0.3526], ["N", 0.5, 0.3333, 0.3526], ["N", 0.6667, 0.6667, 0.3526], ["N", 0.8333, 1.0, 0.3526], ["N", 0.6667, 0.1667, 0.3526], ["N", 0.8333, 0.5, 0.3526], ["N", 0.0, 0.8333, 0.3526], ["N", 1.0, 0.3333, 0.3526], ["H", 0.3333, 1.0, 0.3315], ["H", 0.1667, 0.1667, 0.3315], ["H", 0.3333, 0.5, 0.3315], ["H", 0.5, 0.8333, 0.3315], ["H", 0.6667, 0.6667, 0.3315], ["H", 0.6667, 0.1667, 0.3315], ["H", 0.8333, 0.5, 0.3315], ["H", 0.0, 0.8333, 0.3315], ["H", 1.0, 0.3333, 0.3315], ["Ga", 0.0032, 0.4967, 0.0094], ["Ga", 0.165, 0.8278, 0.9987], ["Ga", 0.9949, 0.989, 0.9967], ["Ga", 0.1685, 0.3316, 0.9985], ["Ga", 0.3386, 0.6633, 0.9998], ["Ga", 0.334, 0.1634, 0.0068], ["Ga", 0.5047, 0.4981, 0.9966], ["Ga", 0.6675, 0.8318, 0.0079], ["Ga", 0.5068, 0.9983, 0.0007], ["Ga", 0.6715, 0.326, 0.997], ["Ga", 0.8409, 0.6631, 0.9998], ["Ga", 0.8359, 0.1654, 0.0012], ["N", 0.1716, 0.665, 0.0139], ["N", 0.335, 0.9954, 0.0128], ["N", 0.1632, 0.1599, 0.0119], ["N", 0.3379, 0.4952, 0.0125], ["N", 0.5002, 0.8301, 0.0151], ["N", 0.5052, 0.3313, 0.0117], ["N", 0.6707, 0.664, 0.0124], ["N", 0.8364, 0.9983, 0.0139], ["N", 0.6696, 0.1654, 0.0141], ["N", 0.8321, 0.4928, 0.0138], ["N", 0.0028, 0.8314, 0.0132], ["N", 0.0043, 0.33, 0.0147], ["Ga", 0.1696, 0.669, 0.0548], ["Ga", 0.3334, 0.9978, 0.0542], ["Ga", 0.1642, 0.1656, 0.0537], ["Ga", 0.3341, 0.4992, 0.053], ["Ga", 0.4987, 0.8331, 0.0552], ["Ga", 0.5027, 0.3351, 0.0536], ["Ga", 0.6668, 0.6643, 0.0541], ["Ga", 0.8356, 0.0013, 0.0546], ["Ga", 0.6671, 0.1673, 0.0539], ["Ga", 0.8309, 0.4988, 0.0547], ["Ga", 0.0006, 0.8338, 0.0534], ["Ga", 0.0008, 0.331, 0.0552], ["N", 0.0, 0.5, 0.067], ["N", 0.1667, 0.8333, 0.067], ["N", 0.0, 0.0, 0.067], ["N", 0.1667, 0.3333, 0.067], ["N", 0.3333, 0.6667, 0.067], ["N", 0.3333, 0.1667, 0.067], ["N", 0.5, 0.5, 0.067], ["N", 0.6667, 0.8333, 0.067], ["N", 0.5, 0.0, 0.067], ["N", 0.6667, 0.3333, 0.067], ["N", 0.8333, 0.6667, 0.067], ["N", 0.8333, 0.1667, 0.067], ["Ga", 0.0, 0.5, 0.1076], ["Ga", 0.1667, 0.8333, 0.1076], ["Ga", 0.0, 0.0, 0.1076], ["Ga", 0.1667, 0.3333, 0.1076], ["Ga", 0.3333, 0.6667, 0.1076], ["Ga", 0.3333, 0.1667, 0.1076], ["Ga", 0.5, 0.5, 0.1076], ["Ga", 0.6667, 0.8333, 0.1076], ["Ga", 0.5, 0.0, 0.1076], ["Ga", 0.6667, 0.3333, 0.1076], ["Ga", 0.8333, 0.6667, 0.1076], ["Ga", 0.8333, 0.1667, 0.1076], ["N", 0.1667, 0.6667, 0.1208], ["N", 0.3333, 1.0, 0.1208], ["N", 0.1667, 0.1667, 0.1208], ["N", 0.3333, 0.5, 0.1208], ["N", 0.5, 0.8333, 0.1208], ["N", 0.5, 0.3333, 0.1208], ["N", 0.6667, 0.6667, 0.1208], ["N", 0.8333, 1.0, 0.1208], ["N", 0.6667, 0.1667, 0.1208], ["N", 0.8333, 0.5, 0.1208], ["N", 0.0, 0.8333, 0.1208], ["N", 1.0, 0.3333, 0.1208], ["Ga", 0.1667, 0.6667, 0.1613], ["Ga", 0.3333, 1.0, 0.1613], ["Ga", 0.1667, 0.1667, 0.1613], ["Ga", 0.3333, 0.5, 0.1613], ["Ga", 0.5, 0.8333, 0.1613], ["Ga", 0.5, 0.3333, 0.1613], ["Ga", 0.6667, 0.6667, 0.1613], ["Ga", 0.8333, 1.0, 0.1613], ["Ga", 0.6667, 0.1667, 0.1613], ["Ga", 0.8333, 0.5, 0.1613], ["Ga", 0.0, 0.8333, 0.1613], ["Ga", 1.0, 0.3333, 0.1613], ["N", 0.0, 0.5, 0.1746], ["N", 0.1667, 0.8333, 0.1746], ["N", 0.0, 0.0, 0.1746], ["N", 0.1667, 0.3333, 0.1746], ["N", 0.3333, 0.6667, 0.1746], ["N", 0.3333, 0.1667, 0.1746], ["N", 0.5, 0.5, 0.1746], ["N", 0.6667, 0.8333, 0.1746], ["N", 0.5, 0.0, 0.1746], ["N", 0.6667, 0.3333, 0.1746], ["N", 0.8333, 0.6667, 0.1746], ["N", 0.8333, 0.1667, 0.1746], ["Ga", 0.0, 0.5, 0.2151], ["Ga", 0.1667, 0.8333, 0.2151], ["Ga", 0.0, 0.0, 0.2151], ["Ga", 0.1667, 0.3333, 0.2151], ["Ga", 0.3333, 0.6667, 0.2151], ["Ga", 0.3333, 0.1667, 0.2151], ["Ga", 0.5, 0.5, 0.2151], ["Ga", 0.6667, 0.8333, 0.2151], ["Ga", 0.5, 0.0, 0.2151], ["Ga", 0.6667, 0.3333, 0.2151], ["Ga", 0.8333, 0.6667, 0.2151], ["Ga", 0.8333, 0.1667, 0.2151], ["N", 0.1667, 0.6667, 0.2284], ["N", 0.3333, 1.0, 0.2284], ["N", 0.1667, 0.1667, 0.2284], ["N", 0.3333, 0.5, 0.2284], ["N", 0.5, 0.8333, 0.2284], ["N", 0.5, 0.3333, 0.2284], ["N", 0.6667, 0.6667, 0.2284], ["N", 0.8333, 1.0, 0.2284], ["N", 0.6667, 0.1667, 0.2284], ["N", 0.8333, 0.5, 0.2284], ["N", 0.0, 0.8333, 0.2284], ["N", 1.0, 0.3333, 0.2284], ["H", 0.3333, 1.0, 0.2495], ["H", 0.1667, 0.1667, 0.2495], ["H", 0.3333, 0.5, 0.2495], ["H", 0.5, 0.8333, 0.2495], ["H", 0.6667, 0.6667, 0.2495], ["H", 0.6667, 0.1667, 0.2495], ["H", 0.8333, 0.5, 0.2495], ["H", 0.0, 0.8333, 0.2495], ["H", 1.0, 0.3333, 0.2495], ["O", 0.37, 0.3501, 0.8256], ["O", 0.156, 0.3283, 0.9613], ["O", 0.7289, 0.8245, 0.7775], ["O", 0.998, 0.7628, 0.8289], ["La", 0.651, 0.4626, 0.6439], ["La", 0.2397, 0.8817, 0.8144], ["O", 0.168, 0.8097, 0.9618], ["La", 0.2282, 0.8367, 0.7195], ["O", 0.4961, 0.3142, 0.7753], ["O", 0.0805, 0.6145, 0.6964], ["O", 0.4347, 0.2814, 0.6697], ["La", 0.8631, 0.5072, 0.7225], ["O", 0.8464, 0.2826, 0.9115], ["O", 0.2298, 0.4668, 0.8715], ["O", 0.7289, 0.5218, 0.8228], ["O", 0.0194, 0.5151, 0.6222], ["O", 0.309, 0.2825, 0.9166], ["O", 0.4786, 0.0573, 0.8163], ["La", 0.8937, 0.2424, 0.8567], ["O", 0.3659, 0.5348, 0.784], ["La", 0.9667, 0.8595, 0.7702], ["La", 0.1011, 0.0711, 0.7112], ["O", 0.4507, 0.8419, 0.7787], ["O", 0.9742, 0.4878, 0.8546], ["Zr", 0.2677, 0.6473, 0.7735], ["O", 0.3803, 0.5065, 0.6848], ["La", 0.1758, 0.4595, 0.709], ["O", 0.5448, 0.6529, 0.9088], ["O", 0.5274, 0.5031, 0.9592], ["O", 0.4896, 0.9811, 0.7149], ["La", 0.3344, 0.5019, 0.9311], ["O", 0.0131, 0.8461, 0.726], ["O", 0.5932, 0.6002, 0.7361], ["La", 0.5385, 0.3296, 0.9234], ["O", 0.7358, 0.981, 0.9217], ["O", 0.8047, 0.2927, 0.8065], ["O", 0.7188, 0.9498, 0.7003], ["O", 0.0811, 0.2944, 0.6726], ["O", 0.181, 0.8571, 0.6208], ["La", 0.9181, 0.2233, 0.7696], ["La", 0.4756, 0.394, 0.7129], ["La", 0.563, 0.2986, 0.8226], ["O", 0.8386, 0.5958, 0.767], ["O", 0.1876, 0.9289, 0.6782], ["La", 0.9325, 0.5172, 0.9343], ["O", 0.0214, 0.0885, 0.7542], ["O", 0.839, 0.659, 0.6211], ["O", 0.0293, 0.6725, 0.8963], ["O", 0.529, 0.9926, 0.9639], ["O", 0.2328, 0.0287, 0.8583], ["O", 0.4938, 0.9669, 0.6219], ["La", 0.2579, 0.2438, 0.7773], ["O", 0.1602, 0.7694, 0.7712], ["O", 0.904, 0.2969, 0.7206], ["La", 0.9472, 0.5374, 0.8036], ["O", 0.0247, 0.1447, 0.8784], ["Zr", 0.1572, 0.6085, 0.8783], ["La", 0.2913, 0.359, 0.6457], ["O", 0.8522, 0.1773, 0.9642], ["La", 0.7535, 0.729, 0.9338], ["La", 0.4972, 0.1113, 0.7563], ["O", 0.2896, 0.0807, 0.7384], ["La", 0.3679, 0.0576, 0.6475], ["La", 0.3728, 0.5661, 0.8319], ["La", 0.9975, 0.9681, 0.8441], ["La", 0.9239, 0.295, 0.6422], ["O", 0.4937, 0.5188, 0.6197], ["O", 0.9552, 0.964, 0.9598], ["La", 0.335, 0.8341, 0.935], ["O", 0.9071, 0.0977, 0.8197], ["O", 0.7249, 0.8977, 0.6189], ["La", 0.8379, 0.6108, 0.867], ["O", 0.5161, 0.2846, 0.8727], ["O", 0.321, 0.1864, 0.6179], ["O", 0.3454, 0.7939, 0.8791], ["O", 0.6987, 0.0726, 0.754], ["O", 0.8538, 0.6415, 0.9632], ["O", 0.7123, 0.138, 0.6661], ["O", 0.5893, 0.7631, 0.8345], ["La", 0.6255, 0.5822, 0.7818], ["O", 0.2207, 0.648, 0.8182], ["La", 0.649, 0.9613, 0.8076], ["La", 0.5812, 0.8129, 0.7368], ["Zr", 0.6941, 0.1286, 0.9362], ["La", 0.637, 0.8436, 0.8803], ["La", 0.0231, 0.7032, 0.6531], ["O", 0.5095, 0.092, 0.9158], ["La", 0.0029, 0.1485, 0.9307], ["O", 0.6432, 0.2787, 0.7224], ["O", 0.8334, 0.8122, 0.8813], ["O", 0.2519, 0.3121, 0.7303], ["Zr", 0.7113, 0.1352, 0.7083], ["O", 0.7473, 0.5303, 0.9124], ["O", 0.1516, 0.0264, 0.8002], ["La", 0.4501, 0.0417, 0.87], ["O", 0.3672, 0.6814, 0.963], ["O", 0.7991, 0.5478, 0.6803], ["O", 0.0697, 0.4688, 0.7675], ["O", 0.6866, 0.3115, 0.9593], ["La", 0.6101, 0.8992, 0.6543], ["O", 0.6969, 0.3169, 0.6188], ["O", 0.6672, 0.0528, 0.8582], ["La", 0.2752, 0.2568, 0.8701], ["O", 0.321, 0.6776, 0.7328], ["O", 0.1678, 0.5715, 0.9191], ["O", 0.0937, 0.2821, 0.6155]]}, "structure_after_r2scan": {"lattice_angstrom": [[9.567, 5.524, 0.0], [-9.567, 5.524, 0.0], [0.0, 0.0, 48.294]], "sites_fractional": [["Ga", 0.9981, 0.5081, 0.5853], ["Ga", 0.1728, 0.844, 0.584], ["Ga", 0.0031, 0.0027, 0.5753], ["Ga", 0.1485, 0.3259, 0.5808], ["Ga", 0.3322, 0.6673, 0.5751], ["Ga", 0.337, 0.1738, 0.5814], ["Ga", 0.4993, 0.505, 0.5818], ["Ga", 0.6728, 0.8375, 0.5833], ["Ga", 0.4964, 0.9954, 0.5839], ["Ga", 0.6714, 0.3336, 0.5818], ["Ga", 0.8319, 0.6679, 0.5826], ["Ga", 0.835, 0.1695, 0.5751], ["N", 0.1665, 0.6724, 0.569], ["N", 0.3374, 0.0059, 0.5681], ["N", 0.1675, 0.1701, 0.5667], ["N", 0.3239, 0.4945, 0.5682], ["N", 0.5029, 0.8327, 0.5681], ["N", 0.5055, 0.3401, 0.568], ["N", 0.6674, 0.6718, 0.568], ["N", 0.8369, 0.0037, 0.5664], ["N", 0.6628, 0.1606, 0.568], ["N", 0.8356, 0.5042, 0.568], ["N", 0.0013, 0.8348, 0.5682], ["N", 0.9941, 0.3425, 0.5664], ["Ga", 0.1641, 0.6671, 0.5278], ["Ga", 0.3338, 0.0006, 0.5282], ["Ga", 0.1684, 0.168, 0.5266], ["Ga", 0.3327, 0.4981, 0.5271], ["Ga", 0.5022, 0.8353, 0.5274], ["Ga", 0.5014, 0.3346, 0.528], ["Ga", 0.6672, 0.6672, 0.5281], ["Ga", 0.8327, 0.9992, 0.526], ["Ga", 0.6641, 0.1659, 0.5273], ["Ga", 0.834, 0.5005, 0.5282], ["Ga", 0.9999, 0.8313, 0.5274], ["Ga", 0.0003, 0.3365, 0.5266], ["N", 0.0, 0.5, 0.5139], ["N", 0.1667, 0.8333, 0.5139], ["N", 0.0, 0.0, 0.5139], ["N", 0.1667, 0.3333, 0.5139], ["N", 0.3333, 0.6667, 0.5139], ["N", 0.3333, 0.1667, 0.5139], ["N", 0.5, 0.5, 0.5139], ["N", 0.6667, 0.8333, 0.5139], ["N", 0.5, 0.0, 0.5139], ["N", 0.6667, 0.3333, 0.5139], ["N", 0.8333, 0.6667, 0.5139], ["N", 0.8333, 0.1667, 0.5139], ["Ga", 0.0, 0.5, 0.4734], ["Ga", 0.1667, 0.8333, 0.4734], ["Ga", 0.0, 0.0, 0.4734], ["Ga", 0.1667, 0.3333, 0.4734], ["Ga", 0.3333, 0.6667, 0.4734], ["Ga", 0.3333, 0.1667, 0.4734], ["Ga", 0.5, 0.5, 0.4734], ["Ga", 0.6667, 0.8333, 0.4734], ["Ga", 0.5, 0.0, 0.4734], ["Ga", 0.6667, 0.3333, 0.4734], ["Ga", 0.8333, 0.6667, 0.4734], ["Ga", 0.8333, 0.1667, 0.4734], ["N", 0.1667, 0.6667, 0.4602], ["N", 0.3333, 1.0, 0.4602], ["N", 0.1667, 0.1667, 0.4602], ["N", 0.3333, 0.5, 0.4602], ["N", 0.5, 0.8333, 0.4602], ["N", 0.5, 0.3333, 0.4602], ["N", 0.6667, 0.6667, 0.4602], ["N", 0.8333, 1.0, 0.4602], ["N", 0.6667, 0.1667, 0.4602], ["N", 0.8333, 0.5, 0.4602], ["N", 0.0, 0.8333, 0.4602], ["N", 1.0, 0.3333, 0.4602], ["Ga", 0.1667, 0.6667, 0.4196], ["Ga", 0.3333, 1.0, 0.4196], ["Ga", 0.1667, 0.1667, 0.4196], ["Ga", 0.3333, 0.5, 0.4196], ["Ga", 0.5, 0.8333, 0.4196], ["Ga", 0.5, 0.3333, 0.4196], ["Ga", 0.6667, 0.6667, 0.4196], ["Ga", 0.8333, 1.0, 0.4196], ["Ga", 0.6667, 0.1667, 0.4196], ["Ga", 0.8333, 0.5, 0.4196], ["Ga", 0.0, 0.8333, 0.4196], ["Ga", 1.0, 0.3333, 0.4196], ["N", 0.0, 0.5, 0.4064], ["N", 0.1667, 0.8333, 0.4064], ["N", 0.0, 0.0, 0.4064], ["N", 0.1667, 0.3333, 0.4064], ["N", 0.3333, 0.6667, 0.4064], ["N", 0.3333, 0.1667, 0.4064], ["N", 0.5, 0.5, 0.4064], ["N", 0.6667, 0.8333, 0.4064], ["N", 0.5, 0.0, 0.4064], ["N", 0.6667, 0.3333, 0.4064], ["N", 0.8333, 0.6667, 0.4064], ["N", 0.8333, 0.1667, 0.4064], ["Ga", 0.0, 0.5, 0.3659], ["Ga", 0.1667, 0.8333, 0.3659], ["Ga", 0.0, 0.0, 0.3659], ["Ga", 0.1667, 0.3333, 0.3659], ["Ga", 0.3333, 0.6667, 0.3659], ["Ga", 0.3333, 0.1667, 0.3659], ["Ga", 0.5, 0.5, 0.3659], ["Ga", 0.6667, 0.8333, 0.3659], ["Ga", 0.5, 0.0, 0.3659], ["Ga", 0.6667, 0.3333, 0.3659], ["Ga", 0.8333, 0.6667, 0.3659], ["Ga", 0.8333, 0.1667, 0.3659], ["N", 0.1667, 0.6667, 0.3526], ["N", 0.3333, 1.0, 0.3526], ["N", 0.1667, 0.1667, 0.3526], ["N", 0.3333, 0.5, 0.3526], ["N", 0.5, 0.8333, 0.3526], ["N", 0.5, 0.3333, 0.3526], ["N", 0.6667, 0.6667, 0.3526], ["N", 0.8333, 1.0, 0.3526], ["N", 0.6667, 0.1667, 0.3526], ["N", 0.8333, 0.5, 0.3526], ["N", 0.0, 0.8333, 0.3526], ["N", 1.0, 0.3333, 0.3526], ["H", 0.3333, 1.0, 0.3315], ["H", 0.1667, 0.1667, 0.3315], ["H", 0.3333, 0.5, 0.3315], ["H", 0.5, 0.8333, 0.3315], ["H", 0.6667, 0.6667, 0.3315], ["H", 0.6667, 0.1667, 0.3315], ["H", 0.8333, 0.5, 0.3315], ["H", 0.0, 0.8333, 0.3315], ["H", 1.0, 0.3333, 0.3315], ["Ga", 0.0002, 0.4973, 0.008], ["Ga", 0.1632, 0.8309, 0.998], ["Ga", 0.99, 0.9884, 0.9962], ["Ga", 0.1647, 0.3304, 0.9982], ["Ga", 0.3321, 0.6624, 0.0006], ["Ga", 0.3312, 0.1633, 0.0062], ["Ga", 0.4984, 0.4986, 0.9957], ["Ga", 0.6654, 0.8337, 0.007], ["Ga", 0.5042, 0.9978, 0.9996], ["Ga", 0.6647, 0.3258, 0.9965], ["Ga", 0.836, 0.6651, 0.9987], ["Ga", 0.8328, 0.1678, 0.9991], ["N", 0.1661, 0.6667, 0.0141], ["N", 0.3344, 0.9969, 0.0129], ["N", 0.1601, 0.1585, 0.012], ["N", 0.3331, 0.4945, 0.0128], ["N", 0.4972, 0.8297, 0.0149], ["N", 0.5009, 0.3329, 0.0118], ["N", 0.666, 0.6644, 0.0124], ["N", 0.8332, 0.0016, 0.0136], ["N", 0.6666, 0.1659, 0.0136], ["N", 0.8292, 0.4938, 0.013], ["N", 0.9991, 0.8317, 0.0131], ["N", 0.0007, 0.3305, 0.0143], ["Ga", 0.1683, 0.6688, 0.0544], ["Ga", 0.3336, 0.9981, 0.0537], ["Ga", 0.1637, 0.1653, 0.0533], ["Ga", 0.3337, 0.4989, 0.0528], ["Ga", 0.4986, 0.8332, 0.0547], ["Ga", 0.5021, 0.3353, 0.0531], ["Ga", 0.6662, 0.6645, 0.0535], ["Ga", 0.8353, 0.0021, 0.054], ["Ga", 0.6669, 0.1671, 0.0532], ["Ga", 0.8306, 0.4989, 0.0538], ["Ga", 0.0001, 0.8338, 0.0529], ["Ga", 0.0002, 0.3312, 0.0545], ["N", 0.0, 0.5, 0.067], ["N", 0.1667, 0.8333, 0.067], ["N", 0.0, 0.0, 0.067], ["N", 0.1667, 0.3333, 0.067], ["N", 0.3333, 0.6667, 0.067], ["N", 0.3333, 0.1667, 0.067], ["N", 0.5, 0.5, 0.067], ["N", 0.6667, 0.8333, 0.067], ["N", 0.5, 0.0, 0.067], ["N", 0.6667, 0.3333, 0.067], ["N", 0.8333, 0.6667, 0.067], ["N", 0.8333, 0.1667, 0.067], ["Ga", 0.0, 0.5, 0.1076], ["Ga", 0.1667, 0.8333, 0.1076], ["Ga", 0.0, 0.0, 0.1076], ["Ga", 0.1667, 0.3333, 0.1076], ["Ga", 0.3333, 0.6667, 0.1076], ["Ga", 0.3333, 0.1667, 0.1076], ["Ga", 0.5, 0.5, 0.1076], ["Ga", 0.6667, 0.8333, 0.1076], ["Ga", 0.5, 0.0, 0.1076], ["Ga", 0.6667, 0.3333, 0.1076], ["Ga", 0.8333, 0.6667, 0.1076], ["Ga", 0.8333, 0.1667, 0.1076], ["N", 0.1667, 0.6667, 0.1208], ["N", 0.3333, 1.0, 0.1208], ["N", 0.1667, 0.1667, 0.1208], ["N", 0.3333, 0.5, 0.1208], ["N", 0.5, 0.8333, 0.1208], ["N", 0.5, 0.3333, 0.1208], ["N", 0.6667, 0.6667, 0.1208], ["N", 0.8333, 1.0, 0.1208], ["N", 0.6667, 0.1667, 0.1208], ["N", 0.8333, 0.5, 0.1208], ["N", 0.0, 0.8333, 0.1208], ["N", 1.0, 0.3333, 0.1208], ["Ga", 0.1667, 0.6667, 0.1613], ["Ga", 0.3333, 1.0, 0.1613], ["Ga", 0.1667, 0.1667, 0.1613], ["Ga", 0.3333, 0.5, 0.1613], ["Ga", 0.5, 0.8333, 0.1613], ["Ga", 0.5, 0.3333, 0.1613], ["Ga", 0.6667, 0.6667, 0.1613], ["Ga", 0.8333, 1.0, 0.1613], ["Ga", 0.6667, 0.1667, 0.1613], ["Ga", 0.8333, 0.5, 0.1613], ["Ga", 0.0, 0.8333, 0.1613], ["Ga", 1.0, 0.3333, 0.1613], ["N", 0.0, 0.5, 0.1746], ["N", 0.1667, 0.8333, 0.1746], ["N", 0.0, 0.0, 0.1746], ["N", 0.1667, 0.3333, 0.1746], ["N", 0.3333, 0.6667, 0.1746], ["N", 0.3333, 0.1667, 0.1746], ["N", 0.5, 0.5, 0.1746], ["N", 0.6667, 0.8333, 0.1746], ["N", 0.5, 0.0, 0.1746], ["N", 0.6667, 0.3333, 0.1746], ["N", 0.8333, 0.6667, 0.1746], ["N", 0.8333, 0.1667, 0.1746], ["Ga", 0.0, 0.5, 0.2151], ["Ga", 0.1667, 0.8333, 0.2151], ["Ga", 0.0, 0.0, 0.2151], ["Ga", 0.1667, 0.3333, 0.2151], ["Ga", 0.3333, 0.6667, 0.2151], ["Ga", 0.3333, 0.1667, 0.2151], ["Ga", 0.5, 0.5, 0.2151], ["Ga", 0.6667, 0.8333, 0.2151], ["Ga", 0.5, 0.0, 0.2151], ["Ga", 0.6667, 0.3333, 0.2151], ["Ga", 0.8333, 0.6667, 0.2151], ["Ga", 0.8333, 0.1667, 0.2151], ["N", 0.1667, 0.6667, 0.2284], ["N", 0.3333, 1.0, 0.2284], ["N", 0.1667, 0.1667, 0.2284], ["N", 0.3333, 0.5, 0.2284], ["N", 0.5, 0.8333, 0.2284], ["N", 0.5, 0.3333, 0.2284], ["N", 0.6667, 0.6667, 0.2284], ["N", 0.8333, 1.0, 0.2284], ["N", 0.6667, 0.1667, 0.2284], ["N", 0.8333, 0.5, 0.2284], ["N", 0.0, 0.8333, 0.2284], ["N", 1.0, 0.3333, 0.2284], ["H", 0.3333, 1.0, 0.2495], ["H", 0.1667, 0.1667, 0.2495], ["H", 0.3333, 0.5, 0.2495], ["H", 0.5, 0.8333, 0.2495], ["H", 0.6667, 0.6667, 0.2495], ["H", 0.6667, 0.1667, 0.2495], ["H", 0.8333, 0.5, 0.2495], ["H", 0.0, 0.8333, 0.2495], ["H", 1.0, 0.3333, 0.2495], ["O", 0.3427, 0.3677, 0.8237], ["O", 0.1462, 0.3168, 0.9615], ["O", 0.7025, 0.8563, 0.7764], ["O", 0.9663, 0.7722, 0.8275], ["La", 0.6446, 0.4701, 0.6429], ["La", 0.2042, 0.8968, 0.8092], ["O", 0.1709, 0.8319, 0.9613], ["La", 0.2132, 0.8664, 0.7185], ["O", 0.4764, 0.3447, 0.7728], ["O", 0.0724, 0.6441, 0.6928], ["O", 0.4283, 0.3012, 0.6697], ["La", 0.8572, 0.5318, 0.7203], ["O", 0.8061, 0.2975, 0.9094], ["O", 0.1912, 0.4674, 0.8681], ["O", 0.6976, 0.5348, 0.8216], ["O", 0.0105, 0.5174, 0.623], ["O", 0.2875, 0.2866, 0.9143], ["O", 0.4415, 0.0639, 0.8169], ["La", 0.8659, 0.2491, 0.8599], ["O", 0.3149, 0.5371, 0.7809], ["La", 0.9368, 0.8831, 0.7639], ["La", 0.0988, 0.1067, 0.7066], ["O", 0.4126, 0.8601, 0.7756], ["O", 0.942, 0.4905, 0.853], ["Zr", 0.2276, 0.6575, 0.7697], ["O", 0.3657, 0.5322, 0.68], ["La", 0.1642, 0.4806, 0.7057], ["O", 0.5087, 0.6965, 0.9147], ["O", 0.5062, 0.5027, 0.9584], ["O", 0.4633, 0.0195, 0.7074], ["La", 0.308, 0.4988, 0.9311], ["O", 0.9925, 0.8695, 0.7206], ["O", 0.5663, 0.6343, 0.736], ["La", 0.5138, 0.3232, 0.9211], ["O", 0.7373, 0.0048, 0.9186], ["O", 0.7417, 0.2996, 0.7976], ["O", 0.6884, 0.965, 0.697], ["O", 0.0804, 0.2774, 0.674], ["O", 0.1769, 0.8686, 0.6207], ["La", 0.8869, 0.2304, 0.7715], ["La", 0.4757, 0.4347, 0.7114], ["La", 0.5331, 0.3092, 0.8205], ["O", 0.8045, 0.6202, 0.7649], ["O", 0.1803, 0.9643, 0.6763], ["La", 0.9044, 0.5209, 0.9326], ["O", 0.0016, 0.1217, 0.7498], ["O", 0.831, 0.666, 0.6198], ["O", 0.9987, 0.6747, 0.8957], ["O", 0.5282, 0.9842, 0.9633], ["O", 0.1985, 0.039, 0.8546], ["O", 0.4745, 0.9574, 0.6207], ["La", 0.2349, 0.2629, 0.7741], ["O", 0.1157, 0.7725, 0.7669], ["O", 0.8804, 0.3313, 0.6994], ["La", 0.9072, 0.5514, 0.8002], ["O", 0.9968, 0.147, 0.8777], ["Zr", 0.1247, 0.6098, 0.8778], ["La", 0.2815, 0.3621, 0.6448], ["O", 0.8461, 0.1925, 0.9623], ["La", 0.7237, 0.7315, 0.9322], ["La", 0.4962, 0.155, 0.7542], ["O", 0.2695, 0.0952, 0.7417], ["La", 0.3788, 0.0742, 0.6502], ["La", 0.3298, 0.5756, 0.8284], ["La", 0.9647, 0.9777, 0.8404], ["La", 0.9124, 0.3053, 0.6484], ["O", 0.4879, 0.526, 0.6187], ["O", 0.9356, 0.9598, 0.9603], ["La", 0.3284, 0.8292, 0.9338], ["O", 0.8753, 0.1268, 0.8184], ["O", 0.718, 0.8973, 0.6185], ["La", 0.8104, 0.6181, 0.8654], ["O", 0.4836, 0.2838, 0.8714], ["O", 0.3319, 0.1983, 0.6179], ["O", 0.3132, 0.7924, 0.8783], ["O", 0.6859, 0.1033, 0.7469], ["O", 0.835, 0.6459, 0.9622], ["O", 0.6758, 0.1385, 0.661], ["O", 0.5504, 0.7709, 0.8326], ["La", 0.6, 0.6089, 0.7822], ["O", 0.179, 0.6578, 0.813], ["La", 0.6091, 0.9744, 0.8079], ["La", 0.5557, 0.8389, 0.7359], ["Zr", 0.6786, 0.1352, 0.9349], ["La", 0.6049, 0.8527, 0.8788], ["La", 0.0129, 0.7312, 0.6533], ["O", 0.487, 0.0834, 0.9153], ["La", 0.9885, 0.1383, 0.9296], ["O", 0.6349, 0.3115, 0.7204], ["O", 0.7895, 0.8075, 0.8815], ["O", 0.249, 0.3391, 0.7266], ["Zr", 0.6843, 0.1548, 0.703], ["O", 0.7104, 0.5343, 0.911], ["O", 0.1056, 0.0386, 0.7982], ["La", 0.4093, 0.0402, 0.8683], ["O", 0.3323, 0.6685, 0.964], ["O", 0.7811, 0.575, 0.6795], ["O", 0.0267, 0.478, 0.7595], ["O", 0.6618, 0.3065, 0.9591], ["La", 0.5917, 0.8935, 0.6533], ["O", 0.6914, 0.3214, 0.6185], ["O", 0.6335, 0.0595, 0.8569], ["La", 0.2476, 0.2658, 0.8673], ["O", 0.2979, 0.6964, 0.7299], ["O", 0.1384, 0.5671, 0.9183], ["O", 0.0719, 0.2742, 0.6152]]}, "definitions": "The barrier for holes is the channel's valence edge less the insulator's, and that for electrons is the insulator's conduction edge less the channel's. By our own rule, the glass's valence edge passes over one filled level for every 20 anions, which in oxides usually puts it 0.2 to 0.7 eV under the highest, and with nitrogen can put it further. Its conduction edge passes over up to as many empty levels that are spread over fewer than ten atoms.", "run_times": ["r²SCAN and HSE06 on the channel's crystal (4 atoms): 11 s on 16 vCPUs (Intel Xeon).", "melt, quench and vibrations of the glass with PET-MAD, 6 runs (92 atoms): 1,346 to 2,226 s each on 4 vCPUs (AMD EPYC).", "r²SCAN relaxation of the glass in the DFT code, 6 runs (92 atoms): 296 to 988 s each on 16 vCPUs (AMD EPYC, Intel Xeon).", "levels of the glass in the DFT code, once with HSE06 and twice with dielectric-dependent PBE0, 6 runs (92 atoms): 270 to 587 s each on 16 vCPUs (AMD EPYC, Intel Xeon).", "melt and quench of the insulator on the channel with PET-MAD, 10 runs (274 atoms): 1,052 to 1,967 s each on 16 vCPUs (AMD EPYC).", "r²SCAN relaxation of the stack in the DFT code, 10 runs (364 atoms): 692 to 1,546 s each on 16 vCPUs (AMD EPYC, Intel Xeon)."]}